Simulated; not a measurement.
{"subject": "Diffusion of one H adatom on fcc Co(111)", "series": ["Adatoms on fcc Co(111), in which the adatom changes", "H adatoms on metals' close-packed faces, in which the substrate's metal changes"], "substrate": "The cell has Co₆₄ and one adatom, in 10.06 × 10.06 Å at 60°, and is 21.9 Å high. It was cut from the fcc crystal (a = 3.557 Å in RPBE), with close-packed rows along x, and its lowest 32 atoms are held. In RPBE the slab's moments of over 0.3 μB are all parallel. The clean slab was relaxed in each semilocal method, also from one random shake, which found nothing lower by over 0.02 eV. No other reconstruction was tried, whatever the real face does.", "method": {"RPBE": "Plane-wave PAW in the DFT code, with a cutoff of 510 eV (the middle of a smooth one), 3 × 3 k-points centred on Γ, Gaussian smearing of 0.15 eV extrapolated to zero, and a dipole correction. Spin is collinear, with a free moment. Each site and saddle is converged to 0.03 eV/Å on DFT's own forces, and each saddle's DFT curvature along its path is negative or nearly zero, unless a doubt says otherwise. Forces had an SCF tolerance of 1e-6 eV an atom, which is looser than the default. Each energy had the default, and the program's search for lower electronic states. In a magnetic slab that search keeps the order of the slab's moments.", "r²SCAN+rVV10": "Converged in the same way at its own lattice constant (-1.5%), with a cutoff of 510 eV. RPBE's points didn't give its barriers, so it had a search of its own, from those paths.", "search": "The learned potential PET-OMat-S v1.0.0, corrected to this case's 8 RPBE points, proposed the structures. From 6 unlike places it found 2 sites and traced 1 path between sites. Exchange with the surface's atoms isn't covered. Every energy here is DFT's, but which sites a saddle joins, and the stability of each point in other directions, rest on that corrected potential.", "left_out": "The energies have no zero-point or thermal part, and no spin–orbit coupling. The cell is neutral, and the surface has no defects but those named."}, "known_errors": ["Against 87 measured barriers on flat faces, mostly of metals, r²SCAN+rVV10's median error is 26% (0.08 eV), more often too high than too low, which misses our mark of 20%. Between cases that share an adatom or a substrate and differ by over 0.1 eV, it has the right order in 169 of 186 pairs, with a mean error of 47% of the mean difference. The measurements have errors too, and those of different laboratories sometimes differ severalfold. On the 67 that all three have, the median errors are 25% in r²SCAN+rVV10, 26% in PBEsol and 19% in RPBE.", "Against 26 measured adsorption energies of metal atoms, nearly all on metals, r²SCAN+rVV10's median error is 26% (0.53 eV; always guessing the measured median gives 15%), and it binds too strongly in 21. That misses our mark of 10%.", "A harder search from other starts, begun on another potential, was made for 24 random cases of this sort. It changed none of 31 barriers by over 0.03 eV, and 2 more had a value in only one of the searches. Rearranged structures are only met by chance, and it met one over 0.1 eV below the usual search's lowest in 1 of those cases. In one its lowest site was 1.6 eV (20%) higher.", "In 15 random cases on flat metals, two more layers with a finer k-mesh and more vacuum changed barriers by a mean of 0.01 eV (2% of their mean size) and at most 0.03 eV, and adsorption energies by a mean of 0.04 eV (1% or less of their mean size) and at most 0.14 eV. In 1 case the larger cell gave no barrier. In one more the two cells' lowest sites were unlike structures, 2.8 eV apart.", "In 11 random cases on flat metals, a wider cell changed barriers by a mean of 0.01 eV (3% of their mean size) and at most 0.07 eV, and adsorption energies by a mean of 0.04 eV (1% of their mean size) and at most 0.11 eV. In one more the two cells' lowest sites were unlike structures, 1.1 eV apart."], "meanings": "An adsorption energy is from the clean slab and the free atom, and is negative where the atom binds. A barrier for hopping is the highest saddle on the lowest route that was found from the adatom's lowest site to a copy of it, less that site's energy. A structure counts as rearranged, and not as a site, if an atom of the slab has left its place, or if the adatom lies over 2 Å below where it would touch the slab from above (by covalent radii).", "energies_eV": {"barrier for hopping, in the easiest direction": {"RPBE": 0.158, "r²SCAN+rVV10": 0.181}, "adsorption energy": {"RPBE": -2.703, "r²SCAN+rVV10": -3.057}}, "rates_per_second": {"about": "At 25, 100, 250 and 400 °C, for crossing one copy of that saddle from the site that its barrier counts from, by transition-state theory with no tunnelling or recrossing. Every method takes RPBE's prefactors, which treat the adatom alone, on a held slab, as a quantum harmonic oscillator. The prefactors haven't been checked against measurements, and an error of 0.1 eV in a barrier changes a rate 49-fold at 25 °C and 5.6-fold at 400 °C.", "hopping, in the easiest direction": {"prefactor": "1.9e13, 1.8e13, 1.8e13, 1.8e13 (from vibrations of 25.7, 25.8 and 33.0 THz at the site, and 33.2 and 36.9 THz across the saddle)", "RPBE": "4.1e10, 1.4e11, 5.4e11, 1.2e12", "r²SCAN+rVV10": "1.7e10, 6.6e10, 3.2e11, 7.9e11"}}, "routes_in_RPBE": {"barrier for hopping, in the easiest direction": "Routes of this height span the whole plane. On the corrected potential one of them has 2 moves, of 1.5 and 1.5 Å, and advances by (1.3, 2.2) Å."}, "sites_and_saddles_in_RPBE": {"lowest site": {"place": "an fcc hollow (above no atom of the second layer)", "nearest_neighbours_A": "3 Co at 1.75", "height_over_the_clean_slab's_outermost_atom_A": 1.0, "most_displaced_atom_of_the_slab": "Co, by 0.03 Å", "adatom's_Bader_charge_e": -0.34, "adatom's_Hirshfeld_moment_muB_along_the_top_layer's": -0.01, "change_in_the_work_function_eV": -0.01, "atoms_around_the_adatom_A": "H 0.00 0.00 0.00; Co 0.00 1.46 -0.97; Co -1.26 -0.73 -0.97; Co 1.26 -0.73 -0.97; Co -2.53 1.46 -1.00; Co 2.53 1.46 -1.00; Co 0.00 -2.92 -1.00; Co 1.26 0.72 -2.97; Co -1.26 0.73 -2.97; Co 0.00 -1.45 -2.97; Co -1.26 3.63 -1.00; Co 1.26 3.63 -1.00; Co -3.77 -0.73 -1.00; Co -2.51 -2.90 -1.00; Co 3.77 -0.73 -1.00; Co 2.51 -2.90 -1.00; Co -2.51 -1.45 -2.97; Co 0.00 2.90 -2.97; Co 2.51 -1.45 -2.97"}, "saddle of the hop": {"energy_over_the_lowest_site_eV": 0.158, "place": "a bridge", "nearest_neighbours_A": "2 Co at 1.68", "height_over_the_clean_slab's_outermost_atom_A": 1.12, "most_displaced_atom_of_the_slab": "Co, by 0.03 Å", "adatom's_Bader_charge_e": -0.31, "adatom's_Hirshfeld_moment_muB_along_the_top_layer's": -0.01, "change_in_the_work_function_eV": 0.0, "adatom's_rough_share_of_the_motion_along_the_path": 0.98, "atoms_around_the_adatom_A": "H 0.00 0.00 0.00; Co 0.62 -1.11 -1.10; Co -0.65 1.09 -1.10; Co 1.87 1.08 -1.10; Co -1.90 -1.10 -1.11; Co 0.61 0.35 -3.09; Co 0.62 3.27 -1.12; Co 3.14 -1.10 -1.12; Co -3.16 1.08 -1.13; Co -0.64 -3.28 -1.13; Co -0.64 -1.82 -3.09; Co -1.90 0.36 -3.09; Co -1.90 3.26 -1.13; Co 1.87 -3.27 -1.13; Co 1.87 -1.82 -3.10; Co -0.64 2.53 -3.10"}, "other site 1": {"energy_over_the_lowest_site_eV": 0.024, "place": "an hcp hollow (above an atom of the second layer)", "nearest_neighbours_A": "3 Co at 1.76", "height_over_the_clean_slab's_outermost_atom_A": 1.02, "most_displaced_atom_of_the_slab": "Co, by 0.03 Å", "adatom's_Bader_charge_e": -0.34, "adatom's_Hirshfeld_moment_muB_along_the_top_layer's": 0.0, "change_in_the_work_function_eV": 0.0, "atoms_around_the_adatom_A": "H 0.00 0.00 0.00; Co -1.26 0.73 -0.99; Co 1.26 0.73 -0.99; Co 0.00 -1.46 -0.99; Co 0.00 0.00 -2.99; Co 0.00 2.92 -1.02; Co -2.52 -1.46 -1.02; Co 2.53 -1.46 -1.02; Co -1.26 2.18 -2.99; Co -2.51 0.00 -2.99; Co 1.26 2.18 -2.99; Co -1.25 -2.18 -2.99; Co 2.51 0.00 -2.99; Co 1.26 -2.18 -2.99; Co -2.51 2.90 -1.02; Co -3.77 0.73 -1.02; Co 2.52 2.90 -1.02; Co -1.25 -3.63 -1.02; Co 3.77 0.73 -1.02; Co 1.26 -3.63 -1.02"}}, "in_the_other_searches": {"r²SCAN+rVV10": {"lowest site": {"place": "an hcp hollow (above an atom of the second layer)", "nearest_neighbours_A": "3 Co at 1.76", "size_of_the_adatom's_moment_muB": 0.01}, "saddle of the easiest hop": {"place": "a bridge", "nearest_neighbours_A": "2 Co at 1.67", "size_of_the_adatom's_moment_muB": 0.01}}}, "clean_surface": {"work_function_eV": {"RPBE": 4.82, "r²SCAN+rVV10": 5.2}, "top_layer's_d_band_centre_from_the_Fermi_level_eV": {"RPBE": {"Co": -1.34}}, "largest_Hirshfeld_moment_of_an_atom_muB": {"RPBE": 1.76, "r²SCAN+rVV10": 1.86}}, "free_atom": {"moment_muB": {"RPBE": 1.0, "r²SCAN+rVV10": 1.0}}, "run_times": ["r²SCAN+rVV10 relaxation of a bulk metal in the DFT code (1 atoms): 13 s on 8 vCPUs (AMD EPYC).", "r²SCAN+rVV10 relaxation of a clean slab (64 atoms): 470 s on 16 vCPUs (AMD EPYC).", "RPBE relaxation of a bulk metal in the DFT code (1 atoms): 6 s on 8 vCPUs (AMD EPYC).", "RPBE relaxation of a clean slab, 2 runs (64 atoms): 52 to 285 s each on 16 vCPUs (Intel Xeon).", "search for sites and paths on the learned potential PET-OMat-S v1.0.0 (65 atoms): 41 s on 8 vCPUs (Intel Xeon).", "RPBE single points that steer the search in the DFT code, 2 runs (65 atoms): 13 s each on one H100.", "search for sites and paths on the learned potential PET-OMat-S v1.0.0, corrected to the DFT points so far, 4 runs (65 atoms): 61 to 128 s each on 8 vCPUs (AMD EPYC, Intel Xeon).", "RPBE points that settle a minimum, and its search for lower states, in the DFT code, 2 runs (65 atoms): 22 s each on one H100.", "RPBE points that settle a saddle, and its search for lower states, in the DFT code (65 atoms): 27 s on one H100.", "RPBE single point of a clean slab, with the search for lower states, in the DFT code (64 atoms): 17 s on one H100.", "RPBE states of a free atom in the DFT code (1 atoms): 10 s on 8 vCPUs (AMD EPYC).", "RPBE single points for the adatom's vibrations in the DFT code, 2 runs (65 atoms): 24 to 25 s each on one H100.", "r²SCAN+rVV10 single point of a clean slab, with the search for lower states, in the DFT code (64 atoms): 532 s on 16 vCPUs (Intel Xeon).", "r²SCAN+rVV10 states of a free atom in the DFT code (1 atoms): 43 s on 8 vCPUs (AMD EPYC).", "r²SCAN+rVV10 points that settle a minimum, and its search for lower states, in the DFT code, 2 runs (65 atoms): 31 to 46 s each on one H100.", "r²SCAN+rVV10 points that settle a saddle, and its search for lower states, in the DFT code (65 atoms): 63 s on one H100.", "r²SCAN+rVV10 single points that steer the search in the DFT code (65 atoms): 16 s on one H100."]}